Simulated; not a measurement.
{"material": "V3S", "space_group": "I-42m (121)", "method": "Plane-wave PAW DFT in our DFT code, on a perfect, fully ordered crystal, which may really be disordered, or stable only at another pressure or temperature. The main method, r²SCAN, relaxed it at 0 K within its space group, and searched its primitive cell for a lower electronic or magnetic state. Its Fermi surface is in r²SCAN, PBEsol, LAK (the meta-GGA of Lebeda, Aschebrock and Kümmel) and HSE06, all from that structure and any moments, with no further search. Spin–orbit coupling is left out unless it's named. The interpolated bands were cut into sheets at a row of energies, for a thermal mean at 295 K, and Chambers's formula was summed over the electrons' semiclassical orbits on them, without magnetic breakdown. Except in any section on phonons, the scattering isn't calculated. Every state is assumed to have either the same mean free path λ or the same relaxation time, whose size then cancels from the weak-field Hall coefficient.", "definitions": "The Hall tensor R is that of E = (R B) × J, and is negative for electrons. Its mean is a third of its trace. The Hall density is 1/|eR|, from that mean, and counts the carriers only for a single round pocket. ρλ is the resistivity times an equal path, and its mean is that of the mean conductivity. The Hall mobility is the size of the mean R over the mean resistivity, so in an anisotropic metal it mixes directions. It's left out where the anisotropy is extreme, or puts it above the mobility for every choice of axes. The ballistic conductance is per area of the named plane. x lies along a, y in the plane of a and b, and z at right angles to both.", "tests": "Our tests, as shares of a Hall tensor's largest component (or of 0.5e-10 m³/C, if that is more), for assumed scattering: in the main method, finer meshes and sheets moved about 4,000 metals' tensors at 0 K by a median 0.3%, about one in 100 by over 10%, and the worst by 56%. Our own sum over the triangles stands in for the orbits where the usual sheets failed, where ρλ differs over tenfold between directions, or where the tensors at 0 and 295 K lie very far apart. In PBEsol, VASP with BoltzTraP2 repeated 131 cells of up to 8 atoms within a median 2.5% for equal paths and 5% for equal times, though a tenth were over about 20% off, and the worst 73%. The finer settings moved the mean transverse magnetoresistance at 100 T nm by a median 0.3% of itself and up to 20%, where it's over 0.001%. HSE06's k-mesh is twice as coarse as the others', and neither it nor the phonons' meshes were tested.", "lab_check": "Our Hall coefficients missed their lab check, which was fixed beforehand for equal paths. In 15 nonmagnetic compounds at room temperature, two of them silicides and none an aluminide, the main method's differed from the measured ones by a median 59%, with one sign wrong, and 5 of 14 elements' signs were wrong too. For equal times the compounds' differed by 57%, with no sign wrong. With the phonons' own scattering they differed by 39%, with no sign wrong, in the 14 that gave a value. Most of the measurements are of films or were read off figures, and three doubtful ones were left out. Other studies of three of our worst misses, which we looked for only afterwards, differ from those used by up to tenfold and lie nearer to ours, so these figures may overstate our errors up to twofold.", "doubts": ["Some of these results are doubtful; see the notes after them."], "with_the_phonons'_scattering": "Its phonons weren't calculated, so its stability is unchecked too.", "Hall_coefficient_at_295_K_for_assumed_scattering_1e-10_m3_C": {"r²SCAN": {"equal_mean_free_paths": {"field along a": -1.05, "field along c": -2.31, "mean": -1.47}, "equal_relaxation_times": {"field along a": -3.15, "field along c": -2.46, "mean": -2.92}}, "PBEsol": {"equal_mean_free_paths": {"field along a": 0.782, "field along c": -6.37, "mean": -1.6}, "equal_relaxation_times": {"field along a": -0.717, "field along c": -10.1, "mean": -3.83}}, "LAK": {"equal_mean_free_paths": {"field along a": -1.5, "field along c": 0.207, "mean": -0.928}, "equal_relaxation_times": {"field along a": -4.25, "field along c": -1.24, "mean": -3.25}}, "HSE06": {"equal_mean_free_paths": {"field along a": -4.72, "field along c": 10.2, "mean": 0.255}, "equal_relaxation_times": {"field along a": -7.74, "field along c": 2.27, "mean": -4.4}}}, "its_mean_for_equal_paths": {"sign": "The methods disagree on its sign.", "range_across_methods_1e-10_m3_C": 1.85, "as_percent_of_their_mean_size": 170.0, "equal_times_give_the_opposite_sign_in": ["HSE06"]}, "from_that_mean": {"r²SCAN": {"sign": "as of electrons", "Hall_density_1e22_per_cm3": 4.24, "Hall_density_per_atom": 0.529, "Hall_mobility_for_each_nm_of_path_cm2_V_s": 0.694}, "PBEsol": {"sign": "as of electrons", "Hall_density_1e22_per_cm3": 3.9, "Hall_density_per_atom": 0.487, "Hall_mobility_for_each_nm_of_path_cm2_V_s": 0.758}, "LAK": {"sign": "as of electrons", "Hall_density_1e22_per_cm3": 6.73, "Hall_density_per_atom": 0.84, "Hall_mobility_for_each_nm_of_path_cm2_V_s": 0.44}}, "by_band_in_r²SCAN_for_equal_paths": {"about": "The bands near the Fermi level, upwards in energy, but for those with next to no part. Two that a screw axis sticks together on a face of the zone count as one.", "bands": [{"percent_of_the_conductivity": 0.1, "part_of_the_mean_Hall_coefficient_1e-10_m3_C": 0.021}, {"percent_of_the_conductivity": 10.8, "part_of_the_mean_Hall_coefficient_1e-10_m3_C": 2.08}, {"percent_of_the_conductivity": 33.7, "part_of_the_mean_Hall_coefficient_1e-10_m3_C": 0.946}, {"percent_of_the_conductivity": 48.4, "part_of_the_mean_Hall_coefficient_1e-10_m3_C": -2.42}, {"percent_of_the_conductivity": 7.0, "part_of_the_mean_Hall_coefficient_1e-10_m3_C": -2.11}]}, "magnetoresistance": {"about": "The rise of the resistivity in a field, in % and to no finer than 0.001, for equal paths. It depends only on the field times the path. A mean is over fields and currents along x, y and z. These values have no lab check.", "transverse_mean": {"r²SCAN": {"100 T nm": 1.7, "1000 T nm": 57.0}, "PBEsol": {"100 T nm": 1.7, "1000 T nm": 54.0}, "LAK": {"100 T nm": 1.6, "1000 T nm": 56.0}, "HSE06": {"100 T nm": 1.4, "1000 T nm": 46.0}}, "longitudinal_mean": {"r²SCAN": {"100 T nm": 1.1, "1000 T nm": 35.0}, "PBEsol": {"100 T nm": 0.97, "1000 T nm": 25.0}, "LAK": {"100 T nm": 1.1, "1000 T nm": 40.0}, "HSE06": {"100 T nm": 1.3, "1000 T nm": 44.0}}, "in_r²SCAN_at_100_T_nm": {"field along x": {"current along x": 1.4, "current along y": 2.1, "current along z": 0.98}, "field along y": {"current along x": 2.1, "current along y": 1.4, "current along z": 0.98}, "field along z": {"current along x": 1.9, "current along y": 1.9, "current along z": 0.43}}}, "Fermi_surface": {"r²SCAN": {"rho_lambda_1e-16_ohm_m2": {"along a": 26.0, "along c": 15.5, "mean": 21.2}, "mean_speed_1e5_m_s": 1.64, "ballistic_conductance_1e15_S_m2": {"(001)": 0.426, "(100)": 0.306, "(110)": 0.309, "(101)": 0.41, "(111)": 0.397}}, "PBEsol": {"rho_lambda_1e-16_ohm_m2": {"along a": 24.4, "along c": 16.6, "mean": 21.1}, "mean_speed_1e5_m_s": 1.51, "ballistic_conductance_1e15_S_m2": {"(001)": 0.404, "(100)": 0.314, "(110)": 0.322, "(101)": 0.396, "(111)": 0.388}}, "LAK": {"rho_lambda_1e-16_ohm_m2": {"along a": 26.2, "along c": 15.1, "mean": 21.1}, "mean_speed_1e5_m_s": 1.76, "ballistic_conductance_1e15_S_m2": {"(001)": 0.434, "(100)": 0.307, "(110)": 0.306, "(101)": 0.417, "(111)": 0.402}}, "HSE06": {"rho_lambda_1e-16_ohm_m2": {"along a": 32.7, "along c": 13.7, "mean": 22.3}, "mean_speed_1e5_m_s": 2.46, "ballistic_conductance_1e15_S_m2": {"(001)": 0.456, "(100)": 0.267, "(110)": 0.256, "(101)": 0.428, "(111)": 0.407}}}, "at_0_K": {"Hall_coefficient_1e-10_m3_C": {"r²SCAN": {"equal_mean_free_paths": {"field along a": -2.13, "field along c": 0.029, "mean": -1.41}, "equal_relaxation_times": {"field along a": -3.61, "field along c": 0.587, "mean": -2.21}}}, "largest_change_of_a_component_with_finer_meshes_and_sheets_in_r²SCAN": {"equal_mean_free_paths": {"1e-10_m3_C": 0.008, "percent_of_the_largest_component": 0.4}, "equal_relaxation_times": {"1e-10_m3_C": 0.03, "percent_of_the_largest_component": 0.8}}}, "copper_calculated_likewise": {"Hall_coefficient_at_295_K_1e-10_m3_C": {"with_the_phonons'_scattering": {"r²SCAN": -0.399, "PBEsol": -0.389, "RPBE": -0.477}, "equal_mean_free_paths": {"r²SCAN": -0.357, "PBEsol": -0.358, "LAK": -0.35, "HSE06": -0.375}, "equal_relaxation_times": {"r²SCAN": -0.452, "PBEsol": -0.453, "LAK": -0.444, "HSE06": -0.472}}, "transverse_magnetoresistance_at_100_T_nm_percent": {"r²SCAN": 0.027, "PBEsol": 0.027, "LAK": 0.027, "HSE06": 0.028}}, "structure_in_r²SCAN": {"conventional_cell": {"lengths_A": [9.3919, 9.3919, 4.529], "angles_deg": [90.0, 90.0, 90.0]}, "primitive_vectors_A": [[-4.696, 4.696, 2.2645], [4.696, -4.696, 2.2645], [4.696, 4.696, -2.2645]], "fractional_sites": [["V", 0.0, 0.3576, 0.3576], ["V", 0.0, 0.6424, 0.6424], ["V", 0.6424, 0.0, 0.6424], ["V", 0.3576, 0.0, 0.3576], ["V", 0.3295, 0.3295, 0.1824], ["V", 0.1471, 0.1471, 0.8176], ["V", 0.6705, 0.8529, 0.0], ["V", 0.8529, 0.6705, 0.0], ["V", 0.9408, 0.9408, 0.4003], ["V", 0.5405, 0.5405, 0.5997], ["V", 0.0592, 0.4595, 0.0], ["V", 0.4595, 0.0592, 0.0], ["S", 0.5, 0.7884, 0.2884], ["S", 0.5, 0.2116, 0.7116], ["S", 0.2116, 0.5, 0.7116], ["S", 0.7884, 0.5, 0.2884]]}, "notes_on_the_results": {"doubts": ["In HSE06 the program warned of a possible lower state, with a gap or unpaired spins, though true metals can get that warning too. None was searched for.", "In r²SCAN its bands' parts of the mean Hall coefficient for equal paths nearly cancel, so unequal scattering could change even its sign."]}, "run_times": ["relaxation of the crystal in our DFT code, with no result as it ran out of memory: 1,151 s on 32 vCPUs (Intel Xeon).", "r²SCAN relaxation of the crystal, with a search for lower electronic states, in our DFT code (16 atoms): 126 s on one H100.", "r²SCAN Fermi sheets at 295 K, with their orbits in a magnetic field, in our DFT code (16 atoms): 314 s on 16 vCPUs (AMD EPYC).", "r²SCAN Fermi sheets at 0 K, with their orbits in a magnetic field, in our DFT code, 2 runs (16 atoms): 105 to 170 s each on 16 vCPUs (AMD EPYC, Intel Xeon).", "PBEsol Fermi sheets at 295 K, with their orbits in a magnetic field, in our DFT code (16 atoms): 350 s on 16 vCPUs (Intel Xeon).", "LAK Fermi sheets at 295 K, with their orbits in a magnetic field, in our DFT code (16 atoms): 226 s on 16 vCPUs (Intel Xeon).", "HSE06 Fermi sheets at 295 K, with their orbits in a magnetic field, in our DFT code (16 atoms): 1,073 s on 16 vCPUs (Intel Xeon)."]}